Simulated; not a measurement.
{"formula": "C4H10N8O8", "space_group": "P2_1/c", "property": "effective masses", "method": {"name": "r²SCAN+rVV10 without spin–orbit coupling or phonons, as the bare bands' conductivity masses, averaged over each edge's carriers at 300 K", "program": "The DFT code and BoltzTraP2 26.3.1"}, "notes": ["A carrier's mass is the harmonic mean over directions.", "The distance to the next band is the least at one k-point, among the states within 0.1 eV of the edge.", "A density-of-states mass gives the effective density of states at 300 K, and can lie under the conductivity mass where a band isn't parabolic.", "The remaining notes are on the crystal's structure and ground state.", "In a crystal of molecules, the gap in r²SCAN+rVV10 was typically 35 to 45% narrower than by G₀W₀ in our tests."], "values": {"electron_mass_mₑ": 6.9, "electron_masses_by_direction_mₑ": {"at 19° from c": 4.8, "along b": 7.3, "at 19° from the normal to the bc plane": 11}, "electron_density_of_states_mass_mₑ": 9.7, "effective_density_of_conduction_states_at_300_K_per_cm3": 7.5e+20, "conduction_bottom_at": "Γ", "distance_to_the_next_conduction_band_eV": 0.0, "hole_mass_mₑ": 4.2, "hole_masses_by_direction_mₑ": {"at 7° from c": 2.9, "at 7° from the normal to the bc plane": 4.1, "along b": 8.2}, "hole_density_of_states_mass_mₑ": 3.8, "effective_density_of_valence_states_at_300_K_per_cm3": 1.8e+20, "valence_top_at": "Γ", "distance_to_the_next_valence_band_eV": 0.02}, "structure": {"cell": {"a": 7.597, "b": 6.284, "c": 12.989, "beta": 122.88}, "sites": [["C", "4e", 0.074, 0.0972, 0.0172], ["C", "4e", 0.2765, 0.0342, 0.025], ["H", "4e", 0.0069, 0.7216, 0.5516], ["H", "4e", 0.2336, 0.1034, 0.2161], ["H", "4e", 0.2374, 0.5454, 0.441], ["H", "4e", 0.3378, 0.1691, 0.4675], ["H", "4e", 0.3725, 0.5723, 0.6018], ["O", "4e", 0.0786, 0.1183, 0.7535], ["O", "4e", 0.1195, 0.5767, 0.9452], ["O", "4e", 0.3967, 0.7005, 0.2618], ["O", "4e", 0.4065, 0.511, 0.8582], ["N", "4e", 0.0248, 0.1632, 0.6478], ["N", "4e", 0.1345, 0.1836, 0.1353], ["N", "4e", 0.3984, 0.2186, 0.0349], ["N", "4e", 0.464, 0.695, 0.8558]], "relaxed_in": "r²SCAN+rVV10", "starting_structure": "a measured one from the Crystallography Open Database"}, "ground_state": {"method": "r²SCAN+rVV10", "program": "dft", "energy_above_hull_meV_per_atom": 599, "magnetic_order": "none"}, "notes_on_the_results": {"notes": ["The remaining notes are on the crystal's structure and ground state.", "Its volume ends 6% smaller than in the measured structure from which it began. The calculation leaves out thermal and zero-point expansion."], "on_the_method": {"known_error": "We have no test on crystals of molecules or on bands as narrow as its electrons' and holes', whose masses depend strongly on the functional, and whose real carriers often hop as small polarons."}}, "run_times": {"this_property": ["r²SCAN+rVV10 single point with band energies, 5 runs (60 atoms, 18 k-points): from 8 s (bands at 39 k-points) to 68 s (bands at 259 k-points) on 16 vCPUs, summing to 3.4 min.", "BoltzTraP2, band interpolation and Boltzmann transport (60 atoms, 10 bands, 532 irreducible k-points): 3 s on 4 vCPUs (AMD EPYC).", "Together these used 54 vCPU-minutes."]}}